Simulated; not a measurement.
{"formula": "Hf2Pd3Au", "space_group": "P4mm", "property": "electric field gradients and quadrupole couplings", "method": {"name": "r²SCAN", "program": "our DFT code", "known_error": "These runs use's own PAW data, which differ from the ground state's."}, "notes": ["The gradients are for atoms at rest. Vzz is the tensor's principal value of largest size. A coupling is the size of eQVzz/h, for the isotope's tabulated quadrupole moment Q (Stone, IAEA, INDC(NDS)-0833, 2021). A site's number counts its element's sites in the structure's order.", "Spin–orbit coupling is left out, which can move the gradients at and beside Hf and Au. In our tests it moved some heavy elements' by next to nothing, and Bi's in Bi₂Se₃ by over half."], "values": {"sites": {"Hf1": {"Vzz_1e21_V_per_m2": 2.44, "asymmetry": 0.0, "isotope": "177Hf", "quadrupole_coupling_size_MHz": 199, "highest_NQR_line_MHz": 42.5}, "Hf2": {"Vzz_1e21_V_per_m2": 4.87, "asymmetry": 0.0, "isotope": "177Hf", "quadrupole_coupling_size_MHz": 397, "highest_NQR_line_MHz": 85.1}, "Pd1": {"Vzz_1e21_V_per_m2": -9.34, "asymmetry": 0.0, "isotope": "105Pd", "quadrupole_coupling_size_MHz": 149, "highest_NQR_line_MHz": 44.7}, "Pd2": {"Vzz_1e21_V_per_m2": -9.42, "asymmetry": 0.0, "isotope": "105Pd", "quadrupole_coupling_size_MHz": 150, "highest_NQR_line_MHz": 45.1}, "Pd3": {"Vzz_1e21_V_per_m2": -7.76, "asymmetry": 0.0, "isotope": "105Pd", "quadrupole_coupling_size_MHz": 124, "highest_NQR_line_MHz": 37.2}, "Au": {"Vzz_1e21_V_per_m2": -20.3, "asymmetry": 0.0, "Vzz_axis": "along c (along its bonds to Hf and Pd)", "isotope": "197Au", "quadrupole_coupling_size_MHz": 269, "highest_NQR_line_MHz": 135}}}, "structure": {"cell": {"a": 3.45, "c": 8.66}, "sites": [["Hf", "1a", 0, 0, 0], ["Hf", "1b", 0.5, 0.5, 0.488], ["Pd", "1a", 0, 0, 0.3294], ["Pd", "1a", 0, 0, 0.6527], ["Pd", "1b", 0.5, 0.5, 0.1533], ["Au", "1b", 0.5, 0.5, 0.8269]], "relaxed_in": "r²SCAN", "starting_structure": "a calculated one from the Open Quantum Materials Database"}, "ground_state": {"method": "r²SCAN", "program": "our DFT code", "energy_above_hull_meV_per_atom": 0, "magnetic_order": "none"}, "notes_on_the_results": {"notes": ["By Löwdin's projections in our DFT code, Au's d orbitals hold 9.55 electrons, and dxy + dx²−y² − (dxz + dyz)/2 − dz² is +0.03, with z along the axis of Vzz. These counts move charge from anions to cations, so they compare only between sites with like neighbours, and to about 0.03 electron. A positive imbalance makes Vzz more positive, but uneven p orbitals, which aren't counted, often outweigh it.", "The gradient at Pd1, Pd2 and Pd3 is what is left of large parts that cancel. In our repeats of gradients over 0.3 × 10²¹ V/m² that passed our other checks, our DFT code's and VASP's sizes differed by over a quarter at 3 of 36 sites of Pd.", "The gradient at Au is less sure than the known error says. Those of linear gold(I) were 11 to 38% too small, and those of square-planar gold(III) up to 1.9 mm/s off, most of all where the measured one is near zero.", "At Hf1, Hf2, Pd1, Pd2 and Pd3, a coarser mesh of k-points may change the gradient by up to a quarter, or by 0.04 × 10²¹ V/m² where it is small."]}, "run_times": {"this_property": ["Our DFT code, r²SCAN single point with electric field gradients (6 atoms, 3,888 k-points): 3.3 min on 4 vCPUs (Intel Xeon).", "Our DFT code, r²SCAN single point with electric field gradients on a coarser k-mesh as a check (6 atoms, 1,690 k-points): 72 s on 4 vCPUs (Intel Xeon).", "Our DFT code, r²SCAN single point (6 atoms, 784 k-points): 31 s on 4 vCPUs (AMD EPYC).", "Together these used 20 vCPU-minutes."]}}